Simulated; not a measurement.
{"formula": "GaSi2Te6", "space_group": "C2/c", "property": "Bader charges", "method": {"name": "r²SCAN+rVV10, with Bader's analysis of the density", "program": "our DFT code", "known_error": "In our tests on over 100 crystals, our DFT code's and VASP's mean charges of an element differed by 0.01 e in the median, and by about 0.3 e at most, in perchlorates, where our DFT code's match a calculation with all the electrons."}, "notes": ["A Bader charge is not an oxidation state: in a salt it's usually smaller, and in an alloy it also counts how the atoms share the space.", "Our own script averages the atoms' charges, and gives any maximum of the density on a bond between two like atoms of a non-metal or metalloid to those atoms.", "Electrons between the atoms, as in an electride, count as an atom's unless the density has a maximum there.", "The values leave out spin–orbit coupling."], "structure": {"cell": {"a": 13.672, "b": 14.539, "c": 6.529, "beta": 115.57}, "sites": [["Ga", "4e", 0, 0.1977, 0.25], ["Si", "8f", 0.2075, 0.4212, 0.3312], ["Te", "8f", 0.0976, 0.0867, 0.607], ["Te", "8f", 0.1346, 0.2746, 0.1154], ["Te", "8f", 0.1423, 0.4256, 0.6364]], "relaxed_in": "r²SCAN+rVV10", "starting_structure": "a calculated one from the Alexandria database"}, "values": {"mean_charges_e": {"Ga": 0.65, "Si": 0.87, "Te": -0.4}, "mean_basin_volumes_Å3": {"Ga": 18.2, "Si": 16.0, "Te": 40.4}}, "ground_state": {"method": "r²SCAN+rVV10", "program": "our DFT code", "energy_above_hull_meV_per_atom": 97, "magnetic_order": "none"}, "run_times": {"this_property": ["Our DFT code, r²SCAN+rVV10 single point with Bader charges (18 atoms, 160 k-points): 36 s on 16 vCPUs (AMD EPYC)."]}}